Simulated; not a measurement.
{"formula": "LaAmN2", "space_group": "R-3m", "property": "relaxed structure and formation energy", "method": {"name": "r²SCAN", "program": "dft", "known_error": "On compounds of Pa to Cm in our tests, with or without rVV10, it missed over 50 measured formation enthalpies by 0.07 to 0.08 eV per atom and 147 volumes by 2.2% on average."}, "notes": ["DFT took every step of the relaxation. No distortion of lower symmetry was looked for, except any that an order of spins or orbitals brings, so the crystal may be unstable against one.", "The values with spin–orbit coupling rest on a further run, with no atom moved and the spins started along c. All the others leave it out. With Pa to Cm we haven't tested the coupling's effect on the formation energy against measurement, and it can differ much between functionals and between programs.", "The hull is built from a list of measured and predicted phases of these elements, in the same method. Most of those were relaxed by a learned potential and then loosely by DFT, which in a few left the potential's cell as it was.", "In our tests the cohesive energies of Th to Cm missed by up to 1 eV per atom.", "The density takes Am's mass number as 243.", "The states at the Fermi level are averaged over about 0.1 eV.", "Our list of phases has no other structure of this formula, so none was compared.", "Nearly all the compounds of Am from which the hull is built are copies of like elements' compounds, so a missing competing phase is likelier than usual.", "A partly filled 5f shell has several states in r²SCAN, and a calculation can end in one that is up to 0.1 eV per atom above the lowest, with another gap and another ranking of the magnetic orders. In our tests, r²SCAN's volumes for metals with moments on americium ran from 4 to 15% too large. In our tests against measurement, r²SCAN bound trivalent americium too weakly, by about 0.8 eV for each Am atom, and tetravalent by 0.4. So it can make americium divalent where it really isn't.", "The moments on americium are the spins alone, without the orbital moment. In trivalent americium, the usual kind, the orbital moment cancels the spin, so americium may really have no moment.", "Americium has no stable isotope, so this crystal is radioactive.", "DFT can miss strong correlation in the 5f bands of americium, so the real states at the Fermi level may be quite different.", "r²SCAN can give a metal moments that are too large, or that the real one lacks, and can choose the wrong order."], "caution": "Some of these results are doubtful; see the notes after them.", "structure": {"cell": {"a": 3.628, "c": 17.836}, "sites": [["La", "3a", 0, 0, 0], ["Am", "3b", 0, 0, 0.5], ["N", "6c", 0, 0, 0.2438]], "relaxed_in": "r²SCAN", "before_relaxation": {"source": "a guess, made by putting other elements into another crystal's structure, with its cell estimated from like compounds, by learned potentials and a fit to DFT's volumes", "space_group": "R-3m", "cell": {"a": 3.617, "c": 17.775}, "sites": [["La", "3a", 0, 0, 0], ["Am", "3b", 0, 0, 0.5], ["N", "6c", 0, 0, 0.2475]]}}, "values": {"formation_energy_eV_per_atom": -1.371, "energy_above_hull_meV_per_atom": 44, "cohesive_energy_eV_per_atom": 5.32, "band_gap_eV": 0.0, "states_at_fermi_level_per_eV_per_atom": 0.52, "unenhanced_sommerfeld_coefficient_mJ_per_K2_per_mol_of_atoms": 1.23, "density_g_per_cm3": 10.04, "volume_Å3_per_atom": 16.94, "magnetic_order": "ferromagnetic", "kind_of_order_is_decided_in_this_method": true, "net_moment_μB_per_formula_unit": 5.97, "formation_energy_with_spin_orbit_eV_per_atom": -1.432, "band_gap_with_spin_orbit_eV": 0.0, "states_at_fermi_level_with_spin_orbit_per_eV_per_atom": 0.76, "dimensions_of_bonding": 3, "is_polar": false, "nearest_neighbours_Å": {"Am–N": 2.51, "La–N": 2.63}, "neighbours": {"La": "6 N at 2.63 Å, 6 La at 3.63 Å and 6 Am at 3.64 Å [LaN₆ octahedron]", "Am": "6 N at 2.51 Å, 6 Am at 3.63 Å and 6 La at 3.64 Å [AmN₆ octahedron]", "N": "3 Am at 2.51 Å and 3 La at 2.63 Å"}, "lowest_mixture_of_other_formulas": [{"formula": "LaN", "space_group": "I4mm", "share_of_atoms": 0.5, "formation_energy_eV_per_atom": -1.531, "structure_is_from": "our own calculations"}, {"formula": "AmN", "space_group": "Fm-3m", "share_of_atoms": 0.5, "formation_energy_eV_per_atom": -1.298, "structure_is_by_analogy": true}], "energy_above_that_mixture_meV_per_atom": 44}, "notes_on_the_results": {"notes": ["Through its 6 N, La shares edges with 6 La and 6 Am, and corners with 6 Am. Through its 6 N, Am shares edges with 6 La and 6 Am, and corners with 6 La.", "The formation energy is relative to double hcp La, distorted double hcp Am (antiferromagnetic in r²SCAN, unlike the real metal) and N₂ molecules.", "The LaN in the mixture lies 12 meV per atom below a measured form, which is in space group Fm-3m (COD 1537959).", "The relaxed crystal is itself among the listed phases, one built by analogy with a form of LaNdN₂.", "Spin–orbit coupling's change in the states at the Fermi level is so large that it may come from a sharp peak in the density of states, and is then unreliable."]}, "run_times": {"relaxation_and_ground_state": ["r²SCAN single point, 10 runs (spin-polarised): from 13 s (4 atoms, 256 k-points, light settings) to 77 s (8 atoms, 128 k-points, light settings) on 4 vCPUs (Intel Xeon), summing to 6.5 min.", "r²SCAN single point, 8 runs (spin-polarised): from 16 s (8 atoms, 432 k-points, light settings) to 76 s (8 atoms, 2,048 k-points) on 16 vCPUs, summing to 5.4 min.", "r²SCAN relaxation (4 atoms, 500 k-points, spin-polarised, 6 steps): 99 s on 4 vCPUs (Intel Xeon).", "r²SCAN relaxation, 5 runs (spin-polarised): from 76 s (4 atoms, 2,916 k-points, 5 steps) to 2.7 min (16 atoms, 169 k-points, 6 steps) on 16 vCPUs (Intel Xeon), summing to 9.5 min.", "r²SCAN single point with band energies, 2 runs (4 atoms, 4,096 k-points, spin-polarised): 16 s (bands at 300 k-points) and 37 s (bands at 5 k-points) on 16 vCPUs.", "r²SCAN single point with density of states (4 atoms, 2,048 k-points, spin-polarised): 23 s on 16 vCPUs (Intel Xeon).", "r²SCAN+SOC single point with density of states (4 atoms, 2,048 k-points): 35 s on 16 vCPUs (AMD EPYC).", "Together these used 5.0 vCPU-hours."]}}